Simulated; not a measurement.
{"formula": "Mg2SiO4", "space_group": "Cmc2_1", "property": "point defect", "of": {"defect": "interstitial O"}, "method": {"name": "HSE06 supercell at one k-point, with the atoms held where r²SCAN left them after a search in PBEsol, and corrected for its size", "program": "VASP 6.6.1, with our DFT code for the band gap and the permittivities, and pydefect 0.10.1 for the correction"}, "notes": ["Charges from +2 to −2 were calculated, in a supercell of 112 atoms whose images lie 10.9 Å apart. There, at one mean-value k-point, away from Γ, VASP relaxed 16 defect structures with PBEsol, and then, with r²SCAN, the best at each charge that the defect held. A relaxation stops, often at its first step in the second functional, once it is predicted to gain under 4 meV more in the first or 8 meV in the second, and that gain is counted. One that runs out of steps may have up to 50 meV left. The size correction (after Kumagai and Oba) uses a static permittivity of 10.6 to 18.4 by axis.", "Each charge's spin was chosen at a k-point that splits degenerate levels, and in PBEsol unless another came close there, so a higher one may be the true one. Only its likeliest places were calculated, so a lower one may have been missed. Only the nearest neighbours are listed, so longer bonds may be left out.", "The remaining notes are on the crystal's structure and ground state.", "The gap in r²SCAN is typically 20 to 30% too narrow, by our tests."], "caution": "Some of these results are doubtful; see the notes after them.", "structure": {"cell": {"a": 2.765, "b": 9.376, "c": 9.366}, "sites": [["Mg", "4a", 0, 0.1091, 0], ["Mg", "4a", 0, 0.3613, 0.169], ["Si", "4a", 0, 0.373, 0.8143], ["O", "4a", 0, 0.0061, 0.253], ["O", "4a", 0, 0.2477, 0.361], ["O", "4a", 0, 0.2946, 0.642], ["O", "4a", 0, 0.4548, 0.9776]], "relaxed_in": "r²SCAN", "starting_structure": "a calculated one from the Materials Project"}, "values": {"host_band_gap_eV": 6.74, "stable_charges": [2, 0, -1, -2], "transition_levels": [{"charges": "+2/0", "above_valence_band_eV": 1.1, "below_conduction_band_eV": 5.64}, {"charges": "0/-1", "above_valence_band_eV": 2.53, "below_conduction_band_eV": 4.22}, {"charges": "-1/-2", "above_valence_band_eV": 3.72, "below_conduction_band_eV": 3.03}]}, "ground_state": {"method": "r²SCAN", "program": "our DFT code", "energy_above_hull_meV_per_atom": 208, "magnetic_order": "none"}, "notes_on_the_results": {"notes": ["VASP then ran HSE06 on five of the defect's structures and on the perfect cell, with the atoms held. Those are the states that were stable in r²SCAN or might become so, and the hybrid hasn't tested any other charge. The valence-band top is the perfect cell's highest level, moved by r²SCAN's step from its k-point to the true top, and the gap of 6.7 eV is HSE06's by our DFT code.", "As the Fermi level rises through the gap, the defect's charge goes from +2 to 0, then −1, then −2. (+2/0) lies 1.10 eV above the valence-band top and 5.64 eV below the conduction-band bottom. It takes more than one electron at once (negative U), and there the charge +1 lies 0.67 eV higher. (0/−1) lies 2.53 eV above the valence-band top and 4.22 eV below the conduction-band bottom. (−1/−2) lies 3.72 eV above the valence-band top and 3.03 eV below the conduction-band bottom.", "Counting from the valence-band top, the study from r²SCAN's energies, in the same gap, has (+2/0) at 1.18 eV; (0/−1) at 2.43 eV; (−1/−2) at 3.87 eV.", "At a charge of −2, it has 1 Si at 1.60 Å and 3 Mg at 1.80 to 2.18 Å. At a charge of −1, with one unpaired electron and 89% of the atoms' spin on two O, it has 1 Si at 1.66 Å, 1 O at 1.87 Å and 2 Mg at 1.89 to 2.10 Å, and one O atom has moved 1.0 Å away from it. At a charge of 0, it has 1 O at 1.42 Å. At a charge of +2, it has 2 O at 1.47 Å, and one Mg atom has moved 1.0 Å away from it.", "At a charge of +2, HSE06 leaves a force of 1.5 eV/Å, net of any in the perfect cell, on an atom, so that state might gain up to some tenths of an eV by relaxing.", "HSE06 often makes so wide a gap too narrow, by a few tenths of an eV or, in the widest, by over 2 eV, so levels may lie further from one edge or both than is given, and one just inside the true gap may be missed.", "The remaining notes are on the crystal's structure and ground state.", "The crystal lies 208 meV per atom above another structure of this formula, a measured one (COD 9014297) in space group Pnma."], "on_the_method": {"known_error": "This sort of defect wasn't checked systematically, but donors' levels deeper than 0.1 eV were 0.3 eV from measured ones on average, and anion vacancies' 0.5 eV."}}, "run_times": {"this_property": ["Our DFT code, r²SCAN single point (14 atoms, 80 k-points): 11 s on 4 vCPUs (AMD EPYC).", "Our DFT code, HSE06 single point with band energies (14 atoms, 40 k-points, bands at 1 k-point): 22 s on 16 vCPUs (AMD EPYC).", "Our DFT code, r²SCAN single point with band energies (14 atoms, 225 k-points, bands at 4 k-points): 17 s on 4 vCPUs (AMD EPYC).", "Our DFT code, r²SCAN DFPT Γ-point phonons, permittivity and Born charges with their ground state (14 atoms, 80 k-points, further k-points of its own for the field's response): 29 s on 16 vCPUs (AMD EPYC).", "pydefect, finite-size charge corrections, 19 runs: 1 to 3 s each on 4 vCPUs (AMD EPYC), summing to 41 s.", "Its runs, timed or not, include those on the perfect crystal, and the semilocal search for the defect's structures."]}}